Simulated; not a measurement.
{"formula": "HfTaGa", "space_group": "Ima2", "property": "optical response and colour of a metal", "method": {"name": "r²SCAN", "program": "dft", "known_error": "In our tests on 21 metals, its reflectance near 633 nm missed the measured one by 4 percentage points in the median, but by 19 to 28 in copper, TiN and AuAl₂, and in an earlier test by 38 in VN."}, "notes": ["The spectrum is that of independent particles, without local fields or spin–orbit coupling. The free electrons' damping isn't calculated, but taken as 0.1 eV. The transitions between bands are smeared by 0.1 eV, and their lifetimes, which would smooth peaks and dips, are left out.", "A reflectance is a flat surface's at normal incidence, and the colour is that of its mirror reflection in daylight. They and ε are means over polarisations. The film is free-standing and has that mean ε, and the sunlight is AM1.5G. The sphere is far smaller than the wavelength, and a value for a range is a mean over photon energy. The dip is the lowest clear local minimum from 390 to 750 nm, and its place is only rough.", "The lowest plasmon is taken as the first energy at which ε₁ rises through zero with an ε₂ under 2, or under 5 if that zero is sharp. The strongest peak of energy loss can lie far higher. Over 8 eV ε₁ often grazes zero, so the plasmon can be many eV wide, and another zero could have counted. Its energy hasn't been tested against measurement."], "structure": {"cell": {"a": 5.153, "b": 6.475, "c": 6.468}, "sites": [["Hf", "4b", 0.25, 0.153, 0], ["Ta", "4b", 0.25, 0.6559, 0.1908], ["Ga", "4a", 0, 0, 0.3511]], "relaxed_in": "r²SCAN", "starting_structure": "a calculated one from the Open Quantum Materials Database"}, "values": {"unscreened_plasma_energy_of_free_electrons_eV": 3.1, "least_unscreened_plasma_energy_over_polarisations_eV": 2.63, "polarisation_of_plasmon_and_onset": "along a", "lowest_plasmon_eV": 18.49, "interband_onset_eV": null, "reflectance_percent": {"450 nm": 51, "550 nm": 48, "633 nm": 51, "650 nm": 51}, "permittivity_at_633_nm": {"ε1": 3.9, "ε2": 19}, "dip_in_reflectance": {"wavelength_nm": 520, "reflectance_percent": 47}, "interband_ε2": {"0.5 eV": 53, "0.75 eV": 34, "1 eV": 32, "1.25 eV": 29, "1.5 eV": 23, "2 eV": 19, "3 eV": 16, "5 eV": 8.7}, "colour_CIELAB": {"L*": 75, "a*": 3, "b*": -2, "C*": 4}, "sunlight_absorbed_by_an_opaque_piece_percent": 45, "daylight_through_a_10_nm_film_percent": 25, "width_of_hyperbolic_range_eV": 0.0, "absorption_of_a_small_sphere_in_water_um2_per_um3": {"400 to 700 nm": 14, "700 to 1350 nm": 4.8}, "mean_interband_ε2_from_800_to_2500_nm": 32}, "ground_state": {"method": "r²SCAN", "program": "dft", "energy_above_hull_meV_per_atom": 49, "magnetic_order": "none"}, "notes_on_the_results": {"notes": ["The free electrons' plasma energy is 3.10 eV (3.8 along a, 2.6 along b and 2.7 along c). The plasmon is given for light polarised along a, where the crystal conducts best. That polarisation's ε₁ first rises through zero at 2.32 eV, but with an ε₂ of 12 that is too damped to count as a plasmon. The lowest zero that is sharp, or has little loss, is the plasmon at 18.49 eV.", "For light polarised along a, the ε₂ of the transitions between bands is already over 1 at 0.3 eV, the lowest energy that is looked at, so no onset is given. A clear window, in which it stays under 1 just above the plasmon, is looked for only where the plasmon lies under 5 eV.", "At 633 nm, by axis, ε is −1.5 + 14i along a, 6.4 + 22i along b and 6.9 + 22i along c.", "The absorption of a small sphere of it in water has no strong, clear peak between 0.5 and 5 eV, but rises to 38 μm² per μm³ by 5 eV. The sphere's plasmon needs ε₁ near −3.5 and a small ε₂.", "From 0.52 eV to 2.31 eV, ε₁ is negative for one polarisation and positive for another, and that is the widest of several such stretches. But to count as hyperbolic it has to be larger in size than ε₂ in both, and no such range is 0.05 eV wide. Within that stretch it comes nearest at 0.77 eV, where ε is −23 + 48i along a, 14 + 30i along b and 13 + 28i along c."]}, "run_times": {"this_property": ["r²SCAN single point with independent-particle optics (6 atoms, 640 k-points, 320-point k-mesh for the optics, 106 bands, k·p interpolation between the k-points): 79 s on 4 vCPUs (AMD EPYC)."]}}